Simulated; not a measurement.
{"formula": "KCuPaSe3", "space_group": "Cmcm", "property": "magnetic ordering temperature, exchange couplings and magnons", "method": {"name": "r²SCAN linear response, with a classical Monte Carlo", "program": "The DFT code and UppASD 6.0.2", "known_error": "Our tests had too few crystals with such spins to give its error."}, "notes": ["The spins are turned slightly, with all the electrons free to relax, and the energy is mapped on E = −Σ J e·e over pairs of unit vectors, so a positive J favours parallel spins.", "The response is on a k-mesh of 48 points, with 252 empty bands and a smearing of 0.05 eV.", "The Curie–Weiss temperature is much rougher than an ordering temperature, and can have the wrong sign where couplings compete.", "With the same couplings, quantum spins S would have mean-field and Curie–Weiss temperatures (S + 1)/S times as large as these classical ones.", "The remaining notes are on the crystal's structure and ground state.", "Few compounds of Pa have been made, so a missing competing phase is likelier than usual.", "A partly filled 5f shell has several states in r²SCAN, and a calculation can end in one that is up to 0.1 eV per atom above the lowest, with another gap and another ranking of the magnetic orders.", "r²SCAN puts the filled 5f levels of protactinium too high and the empty ones too low, so the real gap may be much wider than r²SCAN's.", "With spin–orbit coupling a gap in r²SCAN+rVV10 is usually too narrow, so it needn't be nearer the real one than the gap without.", "r²SCAN+rVV10 can choose the wrong magnetic order, or give one to a crystal that really has none."], "caution": "Some of these results are doubtful; see the notes after them.", "values": {"neel_temperature_K": null}, "structure": {"cell": {"a": 4.141, "b": 14.229, "c": 10.754}, "sites": [["K", "4c", 0, 0.2543, 0.25], ["Cu", "4c", 0, 0.5325, 0.25], ["Pa", "4a", 0, 0, 0], ["Se", "4c", 0, 0.9328, 0.25], ["Se", "8f", 0, 0.3693, 0.5648]], "relaxed_in": "r²SCAN+rVV10", "starting_structure": "a calculated one from the Open Quantum Materials Database"}, "ground_state": {"method": "r²SCAN+rVV10", "program": "dft", "energy_above_hull_meV_per_atom": 0, "magnetic_order": "antiferromagnetic"}, "notes_on_the_results": {"notes": ["Because of the f moments of Pa, none of the figures below is given as a value.", "In this calculation it is an insulator. Its spins are Pa 1.02 μB, with what they induce around them. Spin–orbit coupling is left out, and the functional describes the f moments of Pa badly, so what follows may be far from the truth.", "The chief couplings in meV, each with the first atom's number of such neighbours and how their spins lie: Pa–Pa −1.10 (2 at 4.14 Å, opposed), −0.90 (2 at 5.38 Å, opposed), +0.14 (4 at 6.79 Å, parallel), +0.03 (4 at 7.41 Å, half opposed), −0.16 (2 at 8.28 Å, parallel).", "All of one atom's couplings add up to: Pa +4.30 meV. In such a sum each counts as positive where it favours this order. The model fades them out between 7 and 14 Å, and each sum is of the faded ones, though the chief couplings are given whole. In the model, parallel spins lie 4.0 meV per spin above this order, with the structure held.", "This order isn't quite stable in the model, but cooling it in UppASD finds nothing that is lower by a thousandth of its energy.", "In a classical Monte Carlo (UppASD) it orders at 3.4 K, against 17 K in mean field. In two directions or three the order has next to no stiffness against a slow twist, since its couplings are weak there, or cancel. The Monte Carlo's figure then rests on what little holds the order together, and on the shape of the sample that was simulated, so it isn't given as a value. Whether and where the real crystal orders would also depend on quantum fluctuations and on the anisotropy, which is left out. The Curie–Weiss temperature is −15 K for these classical spins.", "Magnons, by UppASD's linear spin-wave theory without anisotropy: their band is 10 meV wide, and long waves travel at 4.8 km/s in the fastest direction and 0.37 in the slowest.", "In our tests this response put near neighbours' couplings up to about 4 meV too far in favour of the order that it started from. With couplings as weak as these, that can decide whether the order is stable, and raise its temperature and its magnons' energies and speeds.", "The remaining notes are on the crystal's structure and ground state.", "The ground state's moments on protactinium are the spins alone, without the orbital moments that spin–orbit coupling brings. The real moments on protactinium, and their order, may be quite different, or they may vanish.", "The ground state's band edges weren't searched for again with spin–orbit coupling, so its gap with that may be too wide."]}, "run_times": {"this_property": ["r²SCAN single point (24 atoms, 24 k-points, spin-polarised, light settings): 46 s on 16 vCPUs (Intel Xeon).", "r²SCAN single point with exchange couplings (24 atoms, 48 k-points, spin-polarised): 19 min on 32 vCPUs (Intel Xeon).", "UppASD, classical Heisenberg Monte Carlo temperature scan with the model's ground state and spin waves (4 spins and 148 couplings per cell, supercells of some thousands of spins): 41 s on 16 vCPUs (AMD EPYC).", "Together these used 11 vCPU-hours."]}}